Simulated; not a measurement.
{"formula": "YSeF", "space_group": "Cmcm", "property": "refractive index and optical absorption", "method": {"name": "r²SCAN by independent particles, moved to HSE06's gap, without excitons, local fields, phonons or spin–orbit coupling", "program": "dft", "known_error": "In our tests on 54 crystals with direct gaps over 1.2 eV, it missed the refractive index measured below the gap by 3% on average, while Abbe numbers were about a quarter too high, and absorption near the edge was often only half the measured."}, "notes": ["The onsets share the error of HSE06's gap. In our tests on 150 semiconductors to which it gave 1 to 4 eV, HSE06 missed the measured gap by 0.3 eV on average, and was up to about 1 eV too narrow in ionic ones.", "Coordinates of k are in the reciprocal axes of the conventional cell.", "The remaining notes are on the crystal's structure and ground state.", "The gap in r²SCAN is typically 20 to 30% too narrow, by our tests."], "structure": {"cell": {"a": 5.604, "b": 11.467, "c": 4.092}, "sites": [["Y", "4c", 0, 0.1457, 0.25], ["Se", "4c", 0, 0.6685, 0.25], ["F", "4c", 0, 0.9425, 0.25]], "relaxed_in": "r²SCAN", "starting_structure": "a calculated one from the Materials Project"}, "values": {"refractive_index_at_long_wavelengths": 2.17, "electronic_permittivity": 4.71, "refractive_index_at_589_nm": 2.27, "refractive_index_at_589_nm_by_polarisation": {"along a": 2.59, "along b": 2.06, "along c": 2.13}, "birefringence_at_long_wavelengths": 0.427, "birefringence_at_589_nm": 0.529, "abbe_number": 15, "onset_of_direct_absorption_at_1_per_μm_eV": 3.83, "onset_above_band_gap_eV": 0.47, "onset_of_direct_absorption_at_10_per_μm_eV": 4.06, "direct_absorption_at_589_nm_per_μm": 0, "efficiency_of_an_ideal_solar_cell_0.5_μm_thick_by_direct_absorption_percent": 0.2}, "ground_state": {"method": "r²SCAN", "program": "dft", "energy_above_hull_meV_per_atom": 12, "magnetic_order": "none"}, "notes_on_the_results": {"notes": ["Every transition is moved up by 0.61 eV, which makes the least direct gap 3.83 eV, as in HSE06. The band gap in HSE06 is 3.36 eV, and without phonons nothing is absorbed between the two.", "The transition across r²SCAN's least direct gap, at the zone-boundary point k = (0, 1, 0), is allowed: its Kane energy 2|p|²/m is 1.97 eV, as a mean over polarisations (5.9 along a, 0.00 along b and 0.00 along c).", "Some polarisation reaches 1 per μm at 3.83 eV, and at 4.17 eV all of them do, a spread of 0.34 eV. By axis, it is first reached at 3.83 eV along a, 4.17 eV along b and 4.06 eV along c.", "Up to 11 eV, the mean ε₂, smoothed, has peaks of 6.9 at 4.4 eV, 6.6 at 6.3 eV and 6.2 at 7.6 eV.", "The remaining notes are on the crystal's structure and ground state.", "The crystal's relaxation began in space group Pnma with 12 atoms in the primitive cell, and ended within 0.03 Å of the higher symmetry of space group Cmcm."]}, "run_times": {"this_property": ["HSE06 single point with band energies (6 atoms, 64 k-points, bands at 1 k-point): 15 s on 16 vCPUs (AMD EPYC).", "r²SCAN single point with independent-particle optics, 2 runs (6 atoms, 120 k-points): 8 s (1 k-point for the optics, 23 empty bands) and 2.1 min (36 empty bands) on 4 vCPUs (AMD EPYC).", "Together these used 13 vCPU-minutes."]}}